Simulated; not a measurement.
{"formula": "YPd2AgGa2", "space_group": "P-3m1", "property": "optical response and colour of a metal", "method": {"name": "r²SCAN", "program": "dft", "known_error": "In our tests on 21 metals, its reflectance near 633 nm missed the measured one by 4 percentage points in the median, but by 19 to 28 in copper, TiN and AuAl₂, and in an earlier test by 38 in VN."}, "notes": ["The spectrum is that of independent particles, without local fields or spin–orbit coupling. The free electrons' damping isn't calculated, but taken as 0.1 eV. The transitions between bands are smeared by 0.1 eV, and their lifetimes, which would smooth peaks and dips, are left out.", "A reflectance is a flat surface's at normal incidence, and the colour is that of its mirror reflection in daylight. They and ε are means over polarisations. The film is free-standing and has that mean ε, and the sunlight is AM1.5G. The sphere is far smaller than the wavelength, and a value for a range is a mean over photon energy. The dip is the lowest clear local minimum from 390 to 750 nm, and its place is only rough.", "The lowest plasmon is taken as the first energy at which ε₁ rises through zero with an ε₂ under 2, or under 5 if that zero is sharp. The strongest peak of energy loss can lie far higher."], "structure": {"cell": {"a": 4.396, "c": 6.41}, "sites": [["Y", "1a", 0, 0, 0], ["Pd", "2d", "1/3", "2/3", 0.2895], ["Ag", "1b", 0, 0, 0.5], ["Ga", "2d", "1/3", "2/3", 0.7086]], "relaxed_in": "r²SCAN", "starting_structure": "a calculated one from the Alexandria database"}, "values": {"unscreened_plasma_energy_of_free_electrons_eV": 6.1, "least_unscreened_plasma_energy_over_polarisations_eV": 5.39, "polarisation_of_plasmon_and_onset": "across c", "lowest_plasmon_eV": 2.66, "interband_onset_eV": null, "width_of_clear_window_above_plasmon_eV": 0.0, "reflectance_percent": {"450 nm": 34, "550 nm": 73, "633 nm": 77, "650 nm": 77}, "permittivity_at_633_nm": {"ε1": -14, "ε2": 12}, "dip_in_reflectance": {"wavelength_nm": 440, "reflectance_percent": 34}, "interband_ε2": {"0.5 eV": 58, "0.75 eV": 36, "1 eV": 22, "1.25 eV": 19, "1.5 eV": 16, "2 eV": 10, "3 eV": 5.6, "5 eV": 6.3}, "plasmonic_quality_−ε1/ε2_at_633_nm": 1.2, "colour_CIELAB": {"L*": 88, "a*": -6, "b*": 33, "C*": 33}, "sunlight_absorbed_by_an_opaque_piece_percent": 29, "daylight_through_a_10_nm_film_percent": 44, "width_of_hyperbolic_range_eV": 0.0, "absorption_of_a_small_sphere_in_water_um2_per_um3": {"400 to 700 nm": 32, "700 to 1350 nm": 3.7}, "mean_interband_ε2_from_800_to_2500_nm": 28}, "ground_state": {"method": "r²SCAN", "program": "dft", "energy_above_hull_meV_per_atom": 52, "magnetic_order": "none"}, "notes_on_the_results": {"notes": ["The free electrons' plasma energy is 6.10 eV (6.4 across c and 5.4 along c). The plasmon is given for light polarised across c, where the crystal conducts best. With the transitions between bands, the lowest plasmon lies at 2.66 eV, where that polarisation's ε₁ rises through zero and ε₂, with the free electrons' part, is 3.0. With such a loss a zero counts only if its width is under a fifth of its energy, and this one's width is 0.36 eV. By axis, the lowest plasmons are: 2.66 eV across c and none under 8 eV (a zero at 4.45 eV is too damped) along c.", "Up to 8 eV, the mean ε₂ of the transitions between bands has local peaks of 9.2 at 3.9 eV and 5.1 at 6.9 eV. For light polarised across c, the ε₂ of the transitions between bands is already over 1 at 0.3 eV, the lowest energy that is looked at, so no onset is given. It is over 1 at the plasmon, so no clear window, in which it would stay under 1, opens there.", "At 633 nm, depending on the polarisation, it reflects 79% across c and 73% along c, a contrast of 6 points.", "Between 0.5 and 5 eV, a small sphere of it in water absorbs with its most prominent peak at 2.47 eV, where its cross-section for each volume is 63 μm² per μm³ and ε is −3.0 + 3.0i for the polarisation that absorbs most. The sphere's plasmon needs ε₁ near −3.5 and a small ε₂.", "From 4.45 eV to 6.29 eV, ε₁ is negative for one polarisation and positive for another, and that is the widest of several such stretches. But to count as hyperbolic it has to be larger in size than ε₂ in both, and no such range is 0.05 eV wide. Within that stretch it comes nearest at 5.88 eV, where ε is −1.1 + 3.8i across c and 1.3 + 5.0i along c."]}, "run_times": {"this_property": ["r²SCAN single point with independent-particle optics (6 atoms, 700 k-points, 96 bands, k·p interpolation between the k-points): 52 s on 4 vCPUs (AMD EPYC)."]}}